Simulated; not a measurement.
{"formula": "Cu2InBSe4", "space_group": "I-4", "property": "point defect", "of": {"defect": "Mg on Cu's site", "site": ["Cu", "2c", 0, 0.5, 0.25]}, "method": {"name": "r²SCAN supercell at one k-point, searched from several starting structures in PBEsol, corrected for its size, and set against HSE06's band edges", "program": "VASP 6.6.1, with our DFT code for the band edges and the permittivity, and pydefect 0.10.1 for the correction"}, "notes": ["Only the nearest neighbours are listed, so longer bonds may be left out.", "The remaining notes are on the crystal's structure and ground state.", "r²SCAN puts Cu's and Ag's filled d levels too high, so such a compound's gap is typically 0.6 to 1.1 eV too narrow, and can close."], "caution": "Some of these results are doubtful; see the notes after them.", "values": {"stable_charges": null, "transition_levels": null, "formation_energy_with_fermi_level_at_valence_band_top_eV": null, "formation_energy_with_fermi_level_in_mid_gap_eV": null}, "structure": {"cell": {"a": 5.515, "c": 10.827}, "sites": [["Cu", "2a", 0, 0, 0], ["Cu", "2c", 0, 0.5, 0.25], ["In", "2b", 0, 0, 0.5], ["B", "2d", 0, 0.5, 0.75], ["Se", "8g", 0.2059, 0.2615, 0.8579]], "relaxed_in": "r²SCAN", "starting_structure": "a calculated one from the Open Quantum Materials Database"}, "ground_state": {"method": "r²SCAN", "program": "our DFT code", "energy_above_hull_meV_per_atom": 51, "magnetic_order": "none"}, "notes_on_the_results": {"notes": ["Charges from +1 to −3 were calculated, in a supercell of 48 atoms whose images lie 10.3 Å apart. There, at one mean-value k-point, away from Γ, VASP relaxed 21 defect structures with PBEsol, and then, with r²SCAN, the best at each charge that the defect held. A relaxation stops, often at its first step in the second functional, once it is predicted to gain under 4 meV more in the first or 8 meV in the second, and that gain is counted. One that runs out of steps may have up to 50 meV left. The size correction (after Kumagai and Oba) uses a static permittivity of 11.8. Of two sites it is on the one that is lowest at a charge of +1, by 0.22 eV in PBEsol. Its other charges were started only there, and on another site its levels may differ.", "The band edges are HSE06's, by our DFT code, 1.7 eV apart. Aligned by the mean electrostatic potential, HSE06's valence-band top lies 0.55 eV below r²SCAN's, and its conduction-band bottom 0.18 eV above r²SCAN's, whose gap is 0.98 eV with the supercell's settings. Unless it is said below, a deep level stays put while those edges move, so its depth changes by that edge's shift.", "The defect's levels aren't settled, since at a charge of −3 the whole cell rearranged. Started from the same rearrangement, the perfect supercell gains nothing that matters in PBEsol, so the rearrangement is the defect's own, and reaches too far for this cell.", "The study goes on without counting those runs of the defect, so none of the numbers below is settled. As the Fermi level rises through the gap, the defect's charge goes from +1 to 0. (+1/0) is shallow: no deeper state of its electron was found, and a hydrogen-like model with a calculated band mass of 0.14 free-electron masses binds it by roughly 0.013 eV.", "At a charge of +1, it has 4 Se at 2.58 Å, where Cu had 4 Se at 2.46 Å.", "Formation energy, not settled: 0.96 eV with the Fermi level in mid-gap (0.11 eV at the valence-band top and 1.81 eV at the conduction-band bottom), under the conditions of growth that favour the defect most, with chemical potentials, counted from the elements at 0 K, of −2.63 eV for Mg and −0.14 eV for Cu, in equilibrium with solid Cu₂InSe₃ from OQMD, solid MgSe from the Materials Project and solid CuInSe₂ from the Materials Project. These energies put the crystal 51 meV per atom above its competing phases of other formulas, so it is taken as level with them, which narrows the chemical potentials' range or fixes them.", "At a charge of −3 at least one starting structure didn't settle, or rearranged the whole cell, and is left out.", "These further numbers aren't settled. Another state at a charge of −3 isn't counted, since the whole cell rearranged. If it is counted, then by r²SCAN's own states, at +1, 0, −1, −2 and −3, the uncounted state at a charge of −3 misses being stable by 1.18 eV."], "on_the_method": {"known_error": "Twenty donors' levels were 0.15 eV from measured ones on average, but the seven deeper than 0.1 eV were 0.4 off and the worst 1.4; formation energies were 0.5 eV off for Schottky and Frenkel pairs, nearly all in halides, and a like calculation of neutral oxygen vacancies was 0.8 eV off."}}, "run_times": {"this_property": ["Our DFT code, r²SCAN single point (8 atoms, 4×4×4 k-mesh): 8 s on 4 vCPUs (AMD EPYC).", "Our DFT code, HSE06 single point with band energies (8 atoms, 5×5×5 k-mesh, bands at 2 k-points): 72 s on 16 vCPUs (AMD EPYC).", "Our DFT code, r²SCAN single point with band energies (8 atoms, 128 k-points, bands at 4 k-points): 11 s on 4 vCPUs (AMD EPYC).", "Our DFT code, r²SCAN DFPT Γ-point phonons, permittivity and Born charges with their ground state (8 atoms, 128 k-points, 432-point k-mesh for the density and further k-points of its own for the field's response): 2.2 min on 16 vCPUs (AMD EPYC).", "pydefect, finite-size charge corrections, 27 runs: 2 to 4 s each on 4 vCPUs, summing to 65 s.", "Its runs, timed or not, include those on the perfect crystal, and any on an element, but not those behind its hull of competing phases."]}}